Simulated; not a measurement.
{"material": "amorphous Nb₀.₉Nd₀.₁O₂.₄ on 4H-SiC", "family": "amorphous insulators on GaN and silicon carbide", "design": {"channel": "4H-SiC", "host": "Nb", "guest": "Nd", "share": 0.1, "nitrogen": 0}, "what": "one cell of amorphous Nb₀.₉Nd₀.₁O₂.₄", "formula": "Nb27Nd3O72", "method": "Quenched from the melt with the learned potential PET-MAD, which also gave the vibrations, and relaxed with its cell in r²SCAN (our DFT code). The gap with vibrations is from one snapshot, so its difference from the gap at rest is noisy. A gap is at Γ. It passes over one filled level for every 20 anions, and up to as many empty ones that are spread over fewer than ten atoms. Our DFT code is version 0.2.0, and VASP is version 6.6.1, in our patched build r10. PET-MAD gives forces in two ways, as the gradient of its energy and by a quicker direct prediction, which needn't agree with it. This cell was quenched with the gradient, and the glasses in the method's own check against measurements with the direct forces. The optical permittivity is from r²SCAN in VASP.", "check_against_measurements": {"summary": "Barriers for holes were compared with 18 photoemission values from three groups, mostly of simple oxides on GaN. A change of insulator within one group's values was 0.63 eV off, against 1.03 eV for predicting no change, but among the metal oxides alone it was hardly better than predicting no change. Barriers for electrons failed the same check (1.6 eV off, no better than no change), and oxynitrides, the interface's own dipole and the other properties are unchecked.", "properties": {"barrier for holes": {"bar": "missed, with an error in a change of 0.63 eV, where 0.5 was allowed and predicting no change gives 1.03", "least_change_taken_as_resolved": "0.65 eV"}}, "failed": {"barrier for electrons": "an error in a change of 1.63 eV, against a bar of 0.50 and 1.60 for predicting no change"}}, "known_limit": "Against 12 measured cases on GaN and SiC, ten of this method's conduction edges were within about 0.8 eV, as often high as low. MgO's was about 3 eV too low, and that of an oxide of Al and Ti 1.5 eV too high. So a change in the barrier for electrons between insulators was no better than predicting none. Where our DFT code holds a lanthanide's 4f shell in the core, it uses pslibrary's PAW files with an added f projector. That projector was set by agreement with VASP, so a repeat in VASP isn't wholly independent.", "caveats": ["The learned potential treated Nd as La. DFT has Nd with its 4f shell in the core, so the edges leave out any 4f levels.", "By our own rule, a cell is partly crystallised if its cations' strongest Bragg peak is over half a perfect crystal's. Glassy ones have 0.15 to 0.4 of it, and some lie between.", "The hybrid's gaps of these glasses can miss those of real films by about 2 eV either way. Silica's is 9.9 eV against a measured 8.9 (Afanas'ev and Stesmans, 2000), and MgO's barriers on GaN are 2.3 eV for holes and 0.1 for electrons, against a measured 1.2 and 2.8 (Supardan and colleagues, 2019)."], "quench_ps": 13.8, "partly_crystallised": false, "density_g_cm3": 4.18, "optical_permittivity_zz": 4.229, "gap_ev": {"r2scan": 3.556, "hse06": 4.575, "dielectric_dependent_pbe0": 5.215, "dielectric_dependent_pbe0_with_vibrations": 5.064}, "cations": {"Nb": {"anions_around": 5.444, "median_bond_angstrom": 1.963}, "Nd": {"anions_around": 6.333, "median_bond_angstrom": 2.415}}, "largest_force_left_ev_angstrom": 0.042, "structure_from_learned_potential": {"lattice_angstrom": [[11.812, 0.0, 0.0], [0.0, 11.812, 0.0], [0.0, 0.0, 11.812]], "sites_fractional": [["Nb", 0.6248, 0.641, 0.549], ["O", 0.6797, 0.6384, 0.2206], ["Nb", 0.0842, 0.3157, 0.0095], ["O", 0.1805, 0.8588, 0.4634], ["Nd", 0.1376, 0.4177, 0.6978], ["O", 0.9857, 0.4642, 0.2874], ["O", 0.0784, 0.7792, 0.9657], ["Nb", 0.0871, 0.1689, 0.5135], ["O", 0.462, 0.6528, 0.1355], ["O", 0.7292, 0.0745, 0.9568], ["O", 0.1216, 0.5945, 0.8005], ["Nb", 0.0398, 0.7186, 0.8192], ["O", 0.1946, 0.6091, 0.1224], ["O", 0.7539, 0.1102, 0.5495], ["O", 0.59, 0.6695, 0.9437], ["Nb", 0.9554, 0.3105, 0.2808], ["Nd", 0.2235, 0.4441, 0.2491], ["Nb", 0.7097, 0.3627, 0.8679], ["Nb", 0.8777, 0.9941, 0.2833], ["Nb", 0.4544, 0.1072, 0.7585], ["O", 0.5843, 0.5793, 0.4114], ["O", 0.814, 0.6952, 0.0199], ["O", 0.648, 0.2459, 0.271], ["O", 0.4354, 0.2323, 0.6423], ["O", 0.6997, 0.2981, 0.01], ["O", 0.3731, 0.0027, 0.677], ["O", 0.6633, 0.6601, 0.7222], ["O", 0.854, 0.9302, 0.4345], ["O", 0.3268, 0.7665, 0.9932], ["Nb", 0.828, 0.1842, 0.0306], ["O", 0.4089, 0.4918, 0.9714], ["O", 0.6107, 0.2758, 0.4947], ["Nb", 0.9714, 0.8698, 0.5652], ["Nb", 0.1947, 0.9446, 0.3395], ["O", 0.0823, 0.2883, 0.1823], ["O", 0.0292, 0.9637, 0.284], ["O", 0.829, 0.0448, 0.76], ["Nb", 0.8664, 0.4305, 0.5765], ["Nb", 0.4947, 0.2666, 0.1835], ["O", 0.3824, 0.534, 0.3135], ["Nb", 0.0094, 0.6074, 0.3814], ["O", 0.5555, 0.4261, 0.194], ["O", 0.4695, 0.6879, 0.5917], ["Nb", 0.1954, 0.7519, 0.0762], ["O", 0.5633, 0.3685, 0.8114], ["O", 0.1555, 0.6105, 0.3578], ["O", 0.6402, 0.9495, 0.6672], ["O", 0.3703, 0.2986, 0.261], ["O", 0.495, 0.1022, 0.2065], ["Nb", 0.8167, 0.1805, 0.688], ["O", 0.8463, 0.0728, 0.1412], ["O", 0.8005, 0.87, 0.2107], ["O", 0.9954, 0.4988, 0.5063], ["O", 0.8907, 0.6814, 0.8031], ["O", 0.8827, 0.1529, 0.3433], ["Nb", 0.3918, 0.5584, 0.6871], ["O", 0.6184, 0.1639, 0.7358], ["O", 0.3374, 0.4268, 0.7762], ["O", 0.8293, 0.2511, 0.8453], ["Nb", 0.5629, 0.3185, 0.642], ["Nb", 0.702, 0.9419, 0.5236], ["O", 0.4511, 0.2787, 0.0329], ["O", 0.54, 0.9365, 0.474], ["O", 0.0645, 0.2862, 0.4096], ["O", 0.9444, 0.2358, 0.6115], ["O", 0.934, 0.6732, 0.2494], ["O", 0.1829, 0.0908, 0.4025], ["O", 0.1759, 0.3123, 0.8705], ["Nb", 0.5232, 0.9795, 0.3064], ["O", 0.5264, 0.0012, 0.8595], ["Nb", 0.3397, 0.3442, 0.9252], ["Nb", 0.7331, 0.6742, 0.8591], ["O", 0.2628, 0.5583, 0.6087], ["Nb", 0.8018, 0.7163, 0.1714], ["O", 0.0056, 0.4362, 0.9911], ["Nb", 0.6845, 0.9858, 0.8324], ["O", 0.7241, 0.8422, 0.8708], ["O", 0.8351, 0.869, 0.6295], ["O", 0.8282, 0.3395, 0.4249], ["Nb", 0.4407, 0.6439, 0.9759], ["O", 0.6817, 0.0396, 0.3596], ["O", 0.7376, 0.3372, 0.6707], ["Nd", 0.3747, 0.8621, 0.5504], ["O", 0.3908, 0.6557, 0.8104], ["O", 0.5564, 0.8639, 0.2262], ["O", 0.5215, 0.4736, 0.6159], ["O", 0.6836, 0.7736, 0.4979], ["O", 0.0261, 0.0213, 0.5597], ["O", 0.3586, 0.9454, 0.3513], ["O", 0.3665, 0.1924, 0.856], ["Nb", 0.5226, 0.5627, 0.2569], ["O", 0.7644, 0.5467, 0.5599], ["O", 0.2016, 0.8564, 0.1953], ["Nb", 0.7241, 0.2106, 0.3977], ["O", 0.2447, 0.3657, 0.0564], ["O", 0.064, 0.8159, 0.6943], ["O", 0.9767, 0.7359, 0.4755], ["O", 0.1795, 0.232, 0.6131], ["O", 0.9379, 0.4415, 0.7105], ["O", 0.7541, 0.51, 0.8864], ["O", 0.983, 0.1876, 0.989], ["O", 0.8571, 0.2916, 0.1586]]}, "structure_after_r2scan": {"lattice_angstrom": [[11.61, -0.004, -0.087], [-0.004, 11.93, 0.009], [-0.087, 0.009, 11.742]], "sites_fractional": [["Nb", 0.6302, 0.637, 0.5503], ["O", 0.683, 0.6313, 0.2191], ["Nb", 0.0845, 0.3206, 0.0062], ["O", 0.1832, 0.8638, 0.4699], ["Nd", 0.1426, 0.4302, 0.692], ["O", 0.9914, 0.466, 0.2882], ["O", 0.0766, 0.7806, 0.9713], ["Nb", 0.0777, 0.1698, 0.5197], ["O", 0.457, 0.6443, 0.1398], ["O", 0.7322, 0.0691, 0.9574], ["O", 0.1238, 0.5947, 0.8072], ["Nb", 0.0425, 0.7187, 0.8237], ["O", 0.1974, 0.6112, 0.1225], ["O", 0.7452, 0.1033, 0.5436], ["O", 0.5888, 0.675, 0.9486], ["Nb", 0.9573, 0.314, 0.2812], ["Nd", 0.2205, 0.4492, 0.2401], ["Nb", 0.7053, 0.3624, 0.8691], ["Nb", 0.8705, 0.9929, 0.2799], ["Nb", 0.4501, 0.1128, 0.7517], ["O", 0.5883, 0.5773, 0.4111], ["O", 0.8202, 0.6926, 0.0206], ["O", 0.642, 0.2382, 0.2762], ["O", 0.4365, 0.2355, 0.6336], ["O", 0.6964, 0.2927, 0.0104], ["O", 0.3704, 0.0083, 0.6699], ["O", 0.6622, 0.6569, 0.7234], ["O", 0.8598, 0.9265, 0.4397], ["O", 0.3283, 0.772, 0.9976], ["Nb", 0.8295, 0.1834, 0.0266], ["O", 0.4117, 0.4948, 0.9633], ["O", 0.6211, 0.2835, 0.4989], ["Nb", 0.9767, 0.8696, 0.5695], ["Nb", 0.1929, 0.9499, 0.3444], ["O", 0.0868, 0.2951, 0.1803], ["O", 0.027, 0.9638, 0.2886], ["O", 0.8304, 0.0453, 0.7604], ["Nb", 0.8707, 0.4209, 0.5791], ["Nb", 0.4912, 0.2629, 0.1784], ["O", 0.3863, 0.5186, 0.318], ["Nb", 0.0157, 0.6059, 0.3886], ["O", 0.5575, 0.4179, 0.1924], ["O", 0.4707, 0.6941, 0.5875], ["Nb", 0.1966, 0.7553, 0.0822], ["O", 0.5544, 0.3584, 0.8127], ["O", 0.163, 0.6081, 0.3616], ["O", 0.6422, 0.9449, 0.6673], ["O", 0.3649, 0.296, 0.2522], ["O", 0.4905, 0.0991, 0.1984], ["Nb", 0.798, 0.1761, 0.6909], ["O", 0.8537, 0.0691, 0.1398], ["O", 0.7976, 0.864, 0.2122], ["O", 0.0021, 0.4923, 0.5126], ["O", 0.8904, 0.6806, 0.8024], ["O", 0.8856, 0.1508, 0.3476], ["Nb", 0.3893, 0.5722, 0.6826], ["O", 0.6243, 0.1623, 0.729], ["O", 0.34, 0.4343, 0.7648], ["O", 0.8256, 0.2481, 0.8491], ["Nb", 0.5604, 0.3297, 0.6378], ["Nb", 0.7078, 0.9344, 0.5226], ["O", 0.4483, 0.2793, 0.0252], ["O", 0.5477, 0.9323, 0.466], ["O", 0.063, 0.2844, 0.4099], ["O", 0.9204, 0.2399, 0.6019], ["O", 0.9389, 0.6731, 0.256], ["O", 0.1787, 0.0921, 0.4135], ["O", 0.1742, 0.3255, 0.8645], ["Nb", 0.5261, 0.9783, 0.297], ["O", 0.5233, 0.0075, 0.8566], ["Nb", 0.3406, 0.351, 0.9173], ["Nb", 0.7345, 0.6726, 0.8628], ["O", 0.2559, 0.5732, 0.6054], ["Nb", 0.8049, 0.7117, 0.1731], ["O", 0.9973, 0.4358, 0.9958], ["Nb", 0.6816, 0.9815, 0.8322], ["O", 0.7207, 0.8399, 0.8727], ["O", 0.8402, 0.8647, 0.6363], ["O", 0.8283, 0.3421, 0.4136], ["Nb", 0.4386, 0.6469, 0.9788], ["O", 0.6914, 0.0315, 0.347], ["O", 0.7327, 0.3457, 0.6837], ["Nd", 0.3802, 0.8664, 0.5446], ["O", 0.3868, 0.6608, 0.8107], ["O", 0.5484, 0.8619, 0.2162], ["O", 0.5214, 0.4829, 0.6143], ["O", 0.6906, 0.7683, 0.4982], ["O", 0.0246, 0.0238, 0.573], ["O", 0.3607, 0.9522, 0.3539], ["O", 0.3593, 0.1968, 0.845], ["Nb", 0.5244, 0.5527, 0.2576], ["O", 0.7665, 0.5384, 0.5607], ["O", 0.2021, 0.8553, 0.2035], ["Nb", 0.73, 0.2069, 0.3988], ["O", 0.247, 0.3741, 0.0514], ["O", 0.0704, 0.8163, 0.7012], ["O", 0.9853, 0.7315, 0.4847], ["O", 0.165, 0.2405, 0.6211], ["O", 0.9429, 0.4331, 0.7144], ["O", 0.7458, 0.5093, 0.8916], ["O", 0.9869, 0.1889, 0.9883], ["O", 0.8556, 0.2841, 0.1594]]}, "run_times": ["r²SCAN and HSE06 on the channel's crystal in our DFT code (8 atoms): 8 s on 16 vCPUs (Intel Xeon).", "melt and quench of the insulator on the channel with PET-MAD, 10 runs (275 atoms): 1,355 to 1,868 s each on 16 vCPUs (AMD EPYC).", "r²SCAN relaxation of the stack in our DFT code, 10 runs (371 atoms): 282 to 1,020 s each on 16 vCPUs (AMD EPYC, Intel Xeon).", "melt, quench and vibrations of the glass with PET-MAD, on its energy's gradient, 6 runs (102 atoms): 2,807 to 4,243 s each on 4 vCPUs (AMD EPYC).", "r²SCAN relaxation of the glass in our DFT code, 6 runs (102 atoms): 261 to 881 s each on 16 vCPUs (AMD EPYC, Intel Xeon).", "levels of the glass in our DFT code, once with HSE06 and twice with dielectric-dependent PBE0, 6 runs (102 atoms): 268 to 531 s each on 16 vCPUs (AMD EPYC)."]}